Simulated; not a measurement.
{"series": "Ions by the loss of H from MH2(SiH3), in the gas", "what_changes": "the central atom, M", "about": "These values are gathered from the members' own records, and the series may have further members that aren't given here. A pair of members is compared in the methods that have both. The methods disagree on it if two put it in opposite orders, each by more than any stated margin, and it's otherwise too close to tell if one is within that margin. Signs are counted likewise. A percentage is null where the mean size is within the margin. Agreement between methods doesn't show that they're right.", "quantities": [{"quantity": "the threshold at 0 K of dissociative attachment, with the electron on what is lost, in eV", "methods_and_checks": ["A threshold is the least energy that an electron has to bring for the parts at rest, with no barrier or resonance calculated, and a negative one means that the step gives out energy. Single points in PySCF, in a triple-zeta basis with diffuse functions (quadruple zeta for CCSD(T)), on ωB97X-D3(BJ) structures, with a shared spin–orbit shift and, unless the value is vertical, zero-point energy. A member may never have been made. Each ion has the lowest form that any start reached. Other isomers weren't searched for, and may lie lower. Thresholds of attachment aren't checked against measurements."], "members": [{"member": "e⁻ + BH2(SiH3) → BH(SiH3) + H⁻", "ωB97M-V": 3.57, "PBE0-D3(BJ)": 3.56, "r²SCAN-D4": 3.43, "B2GP-PLYP-D3(BJ)": 3.73, "CCSD(T)": 3.57}, {"member": "e⁻ + AlH2(SiH3) → AlH(SiH3) + H⁻", "ωB97M-V": 2.78, "PBE0-D3(BJ)": 2.7, "r²SCAN-D4": 2.65, "B2GP-PLYP-D3(BJ)": 2.9, "CCSD(T)": 2.79}, {"member": "e⁻ + Si2H5 → SiH3SiH + H⁻", "ωB97M-V": 2.15, "PBE0-D3(BJ)": 2.52, "r²SCAN-D4": 2.6, "B2GP-PLYP-D3(BJ)": 2.53, "CCSD(T)": 2.29}, {"member": "e⁻ + GeH2(SiH3) → GeH(SiH3) + H⁻", "ωB97M-V": 1.73, "PBE0-D3(BJ)": 1.97, "r²SCAN-D4": 2.04, "B2GP-PLYP-D3(BJ)": 2.02, "CCSD(T)": 1.85}, {"member": "e⁻ + SnH2(SiH3) → SnH(SiH3) + H⁻", "ωB97M-V": 1.38, "PBE0-D3(BJ)": 1.54, "r²SCAN-D4": 1.57, "B2GP-PLYP-D3(BJ)": 1.54, "CCSD(T)": 1.41}, {"member": "e⁻ + PH2(SiH3) → PH(SiH3) + H⁻", "ωB97M-V": 2.71, "PBE0-D3(BJ)": 2.75, "r²SCAN-D4": 2.65, "B2GP-PLYP-D3(BJ)": 2.86, "CCSD(T)": 2.73}, {"member": "e⁻ + AsH2(SiH3) → AsH(SiH3) + H⁻", "ωB97M-V": 2.31, "PBE0-D3(BJ)": 2.43, "r²SCAN-D4": 2.35, "B2GP-PLYP-D3(BJ)": 2.51, "CCSD(T)": 2.38}, {"member": "e⁻ + SbH2(SiH3) → SbH(SiH3) + H⁻", "ωB97M-V": 1.99, "PBE0-D3(BJ)": 2.11, "r²SCAN-D4": 2.02, "B2GP-PLYP-D3(BJ)": 2.17, "CCSD(T)": 2.04}], "agreement": {"margin": 0.05, "all methods": {"on_each_member's_sign": {"agree": 8, "disagree": 0}, "on_each_pair's_order": {"agree": 23, "disagree": 1, "too_close_to_tell": 4}}, "PBE0-D3(BJ) against ωB97M-V": {"on_each_member's_sign": {"agree": 8, "disagree": 0}, "on_each_pair's_order": {"agree": 26, "disagree": 1, "too_close_to_tell": 1}, "mean_difference": 0.12, "mean_absolute_difference_as_percent_of_the_mean_size": 6.1, "mean_absolute_difference_in_changes_between_members_as_percent_of_their_mean_size": 20.8}, "r²SCAN-D4 against ωB97M-V": {"on_each_member's_sign": {"agree": 8, "disagree": 0}, "on_each_pair's_order": {"agree": 23, "disagree": 1, "too_close_to_tell": 4}, "mean_difference": 0.0863, "mean_absolute_difference_as_percent_of_the_mean_size": 7.3, "mean_absolute_difference_in_changes_between_members_as_percent_of_their_mean_size": 31.0}, "B2GP-PLYP-D3(BJ) against ωB97M-V": {"on_each_member's_sign": {"agree": 8, "disagree": 0}, "on_each_pair's_order": {"agree": 26, "disagree": 0, "too_close_to_tell": 2}, "mean_difference": 0.205, "mean_absolute_difference_as_percent_of_the_mean_size": 8.8, "mean_absolute_difference_in_changes_between_members_as_percent_of_their_mean_size": 11.6}, "CCSD(T) against ωB97M-V": {"on_each_member's_sign": {"agree": 8, "disagree": 0}, "on_each_pair's_order": {"agree": 28, "disagree": 0}, "mean_difference": 0.055, "mean_absolute_difference_as_percent_of_the_mean_size": 2.4, "mean_absolute_difference_in_changes_between_members_as_percent_of_their_mean_size": 7.4}}}, {"quantity": "the threshold at 0 K of dissociative ionisation, in eV", "methods_and_checks": ["A threshold is the least energy that an electron has to bring for the parts at rest, with no barrier or resonance calculated, and a negative one means that the step gives out energy. Single points in PySCF, in a triple-zeta basis with diffuse functions (quadruple zeta for CCSD(T)), on ωB97X-D3(BJ) structures, with a shared spin–orbit shift and, unless the value is vertical, zero-point energy. A member may never have been made. Each ion has the lowest form that any start reached. Other isomers weren't searched for, and may lie lower. The check that follows covers only the members that are marked as within it. On 16 measured thresholds of dissociative ionisation (of halomethanes, three hydrides and three carbonyls), ωB97M-V is off by a mean of 0.25 eV (2.1%), which passes the limit of 3% that was set beforehand, as do its trends."], "members": [{"member": "e⁻ + BH2(SiH3) → BH(SiH3)⁺ + H + 2 e⁻", "ωB97M-V": 11.78, "PBE0-D3(BJ)": 11.82, "r²SCAN-D4": 11.88, "B2GP-PLYP-D3(BJ)": 11.73, "CCSD(T)": 11.8}, {"member": "e⁻ + AlH2(SiH3) → AlH(SiH3)⁺ + H + 2 e⁻", "ωB97M-V": 10.02, "PBE0-D3(BJ)": 10.0, "r²SCAN-D4": 10.12, "B2GP-PLYP-D3(BJ)": 9.96, "CCSD(T)": 10.12}, {"member": "e⁻ + Si2H5 → SiH3SiH⁺ + H + 2 e⁻", "ωB97M-V": 11.16, "PBE0-D3(BJ)": 11.25, "r²SCAN-D4": 11.38, "B2GP-PLYP-D3(BJ)": 11.16, "CCSD(T)": 11.32}, {"member": "e⁻ + GeH2(SiH3) → GeH(SiH3)⁺ (rearranged) + H + 2 e⁻", "note": "GeH(SiH3)⁺ has 1 new Si–H contact at a bonding distance (1.54 Å). So this value isn't comparable with an intact ion's.", "ωB97M-V": 10.41, "PBE0-D3(BJ)": 10.51, "r²SCAN-D4": 10.69, "B2GP-PLYP-D3(BJ)": 10.47, "CCSD(T)": 10.65}, {"member": "e⁻ + SnH2(SiH3) → SnH(SiH3)⁺ (rearranged) + H + 2 e⁻", "note": "SnH(SiH3)⁺ has 1 new Si–H contact at a bonding distance (1.52 Å). So this value isn't comparable with an intact ion's.", "ωB97M-V": 9.48, "PBE0-D3(BJ)": 9.5, "r²SCAN-D4": 9.64, "B2GP-PLYP-D3(BJ)": 9.35, "CCSD(T)": 9.53}, {"member": "e⁻ + PH2(SiH3) → PH(SiH3)⁺ (rearranged) + H + 2 e⁻", "note": "PH(SiH3)⁺ has 1 stretched or broken Si–H bond (2.69 Å) and 1 new P–H contact at a bonding distance (1.41 Å). So this value isn't comparable with an intact ion's.", "ωB97M-V": 11.11, "PBE0-D3(BJ)": 11.07, "r²SCAN-D4": 11.14, "B2GP-PLYP-D3(BJ)": 11.03, "CCSD(T)": 11.18}, {"member": "e⁻ + AsH2(SiH3) → AsH(SiH3)⁺ (rearranged) + H + 2 e⁻", "note": "AsH(SiH3)⁺ has 1 stretched or broken Si–H bond (2.74 Å) and 1 new As–H contact at a bonding distance (1.51 Å). So this value isn't comparable with an intact ion's.", "ωB97M-V": 11.11, "PBE0-D3(BJ)": 11.08, "r²SCAN-D4": 11.16, "B2GP-PLYP-D3(BJ)": 11.03, "CCSD(T)": 11.19}, {"member": "e⁻ + SbH2(SiH3) → SbH(SiH3)⁺ (rearranged) + H + 2 e⁻", "note": "SbH(SiH3)⁺ has 1 new Sb–H contact at a bonding distance (1.91 Å). So this value isn't comparable with an intact ion's.", "ωB97M-V": 10.86, "PBE0-D3(BJ)": 10.8, "r²SCAN-D4": 10.88, "B2GP-PLYP-D3(BJ)": 10.79, "CCSD(T)": 10.89}], "agreement": {"margin": 0.05, "all methods": {"on_each_member's_sign": {"agree": 8, "disagree": 0}, "on_each_pair's_order": {"agree": 25, "disagree": 0, "too_close_to_tell": 3}}, "PBE0-D3(BJ) against ωB97M-V": {"on_each_member's_sign": {"agree": 8, "disagree": 0}, "on_each_pair's_order": {"agree": 25, "disagree": 0, "too_close_to_tell": 3}, "mean_difference": 0.0125, "mean_absolute_difference_as_percent_of_the_mean_size": 0.5, "mean_absolute_difference_in_changes_between_members_as_percent_of_their_mean_size": 8.4}, "r²SCAN-D4 against ωB97M-V": {"on_each_member's_sign": {"agree": 8, "disagree": 0}, "on_each_pair's_order": {"agree": 25, "disagree": 0, "too_close_to_tell": 3}, "mean_difference": 0.12, "mean_absolute_difference_as_percent_of_the_mean_size": 1.1, "mean_absolute_difference_in_changes_between_members_as_percent_of_their_mean_size": 12.8}, "B2GP-PLYP-D3(BJ) against ωB97M-V": {"on_each_member's_sign": {"agree": 8, "disagree": 0}, "on_each_pair's_order": {"agree": 25, "disagree": 0, "too_close_to_tell": 3}, "mean_difference": -0.0512, "mean_absolute_difference_as_percent_of_the_mean_size": 0.6, "mean_absolute_difference_in_changes_between_members_as_percent_of_their_mean_size": 7.6}, "CCSD(T) against ωB97M-V": {"on_each_member's_sign": {"agree": 8, "disagree": 0}, "on_each_pair's_order": {"agree": 25, "disagree": 0, "too_close_to_tell": 3}, "mean_difference": 0.0938, "mean_absolute_difference_as_percent_of_the_mean_size": 0.9, "mean_absolute_difference_in_changes_between_members_as_percent_of_their_mean_size": 9.7}}}, {"quantity": "the threshold at 0 K of dissociative attachment, with the electron on what remains, in eV", "methods_and_checks": ["A threshold is the least energy that an electron has to bring for the parts at rest, with no barrier or resonance calculated, and a negative one means that the step gives out energy. Single points in PySCF, in a triple-zeta basis with diffuse functions (quadruple zeta for CCSD(T)), on ωB97X-D3(BJ) structures, with a shared spin–orbit shift and, unless the value is vertical, zero-point energy. A member may never have been made. Each ion has the lowest form that any start reached. Other isomers weren't searched for, and may lie lower. Thresholds of attachment aren't checked against measurements."], "members": [{"member": "e⁻ + BH2(SiH3) → BH(SiH3)⁻ + H", "ωB97M-V": 3.32, "PBE0-D3(BJ)": 3.01, "r²SCAN-D4": 2.9, "B2GP-PLYP-D3(BJ)": 3.34, "CCSD(T)": 3.29}, {"member": "e⁻ + AlH2(SiH3) → AlH(SiH3)⁻ + H", "ωB97M-V": 1.98, "PBE0-D3(BJ)": 1.87, "r²SCAN-D4": 1.96, "B2GP-PLYP-D3(BJ)": 2.05, "CCSD(T)": 1.97}, {"member": "e⁻ + Si2H5 → SiH3SiH⁻ + H", "ωB97M-V": 1.38, "PBE0-D3(BJ)": 1.34, "r²SCAN-D4": 1.38, "B2GP-PLYP-D3(BJ)": 1.47, "CCSD(T)": 1.4}, {"member": "e⁻ + GeH2(SiH3) → GeH(SiH3)⁻ + H", "ωB97M-V": 0.96, "PBE0-D3(BJ)": 0.9, "r²SCAN-D4": 0.92, "B2GP-PLYP-D3(BJ)": 1.0, "CCSD(T)": 0.99}, {"member": "e⁻ + SnH2(SiH3) → SnH(SiH3)⁻ + H", "ωB97M-V": 0.59, "PBE0-D3(BJ)": 0.5, "r²SCAN-D4": 0.5, "B2GP-PLYP-D3(BJ)": 0.53, "CCSD(T)": 0.54}, {"member": "e⁻ + PH2(SiH3) → PH(SiH3)⁻ + H", "ωB97M-V": 1.62, "PBE0-D3(BJ)": 1.56, "r²SCAN-D4": 1.55, "B2GP-PLYP-D3(BJ)": 1.62, "CCSD(T)": 1.59}, {"member": "e⁻ + AsH2(SiH3) → AsH(SiH3)⁻ + H", "ωB97M-V": 1.36, "PBE0-D3(BJ)": 1.31, "r²SCAN-D4": 1.32, "B2GP-PLYP-D3(BJ)": 1.35, "CCSD(T)": 1.33}, {"member": "e⁻ + SbH2(SiH3) → SbH(SiH3)⁻ + H", "ωB97M-V": 1.04, "PBE0-D3(BJ)": 0.99, "r²SCAN-D4": 1.01, "B2GP-PLYP-D3(BJ)": 1.03, "CCSD(T)": 1.02}], "agreement": {"margin": 0.05, "all methods": {"on_each_member's_sign": {"agree": 8, "disagree": 0}, "on_each_pair's_order": {"agree": 26, "disagree": 0, "too_close_to_tell": 2}}, "PBE0-D3(BJ) against ωB97M-V": {"on_each_member's_sign": {"agree": 8, "disagree": 0}, "on_each_pair's_order": {"agree": 27, "disagree": 0, "too_close_to_tell": 1}, "mean_difference": -0.0962, "mean_absolute_difference_as_percent_of_the_mean_size": 6.3, "mean_absolute_difference_in_changes_between_members_as_percent_of_their_mean_size": 8.9}, "r²SCAN-D4 against ωB97M-V": {"on_each_member's_sign": {"agree": 8, "disagree": 0}, "on_each_pair's_order": {"agree": 27, "disagree": 0, "too_close_to_tell": 1}, "mean_difference": -0.0887, "mean_absolute_difference_as_percent_of_the_mean_size": 5.8, "mean_absolute_difference_in_changes_between_members_as_percent_of_their_mean_size": 13.1}, "B2GP-PLYP-D3(BJ) against ωB97M-V": {"on_each_member's_sign": {"agree": 8, "disagree": 0}, "on_each_pair's_order": {"agree": 26, "disagree": 0, "too_close_to_tell": 2}, "mean_difference": 0.0175, "mean_absolute_difference_as_percent_of_the_mean_size": 2.4, "mean_absolute_difference_in_changes_between_members_as_percent_of_their_mean_size": 6.2}, "CCSD(T) against ωB97M-V": {"on_each_member's_sign": {"agree": 8, "disagree": 0}, "on_each_pair's_order": {"agree": 26, "disagree": 0, "too_close_to_tell": 2}, "mean_difference": -0.015, "mean_absolute_difference_as_percent_of_the_mean_size": 1.8, "mean_absolute_difference_in_changes_between_members_as_percent_of_their_mean_size": 3.4}}}]}